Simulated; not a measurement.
{"material": "amorphous Be₂Y₂O₅ on 4H-SiC", "family": "amorphous insulators on GaN and silicon carbide", "design": {"channel": "4H-SiC", "host": "Y", "guest": "Be", "share": 0.5, "nitrogen": 0}, "what": "one cell of amorphous Be₂Y₂O₅", "formula": "Be26Y26O65", "method": "Quenched from the melt with the learned potential PET-MAD, which also gave the vibrations, and relaxed with its cell in r²SCAN (our DFT code). The gap with vibrations is from one snapshot, so its difference from the gap at rest is noisy. A gap is at Γ. It passes over one filled level for every 20 anions, and up to as many empty ones that are spread over fewer than ten atoms. The optical permittivity is from r²SCAN in VASP.", "check_against_measurements": {"summary": "Barriers for holes were compared with 18 photoemission values from three groups, mostly of simple oxides on GaN. A change of insulator within one group's values was 0.63 eV off, against 1.03 eV for predicting no change, but among the metal oxides alone it was hardly better than predicting no change. Barriers for electrons failed the same check (1.6 eV off, no better than no change), and oxynitrides, the interface's own dipole and the other properties are unchecked.", "properties": {"barrier for holes": {"bar": "missed, with an error in a change of 0.63 eV, where 0.5 was allowed and predicting no change gives 1.03", "least_change_taken_as_resolved": "0.65 eV"}}, "failed": {"barrier for electrons": "an error in a change of 1.63 eV, against a bar of 0.50 and 1.60 for predicting no change"}}, "known_limit": "Against 12 measured cases on GaN and SiC, ten of this method's conduction edges were within about 0.8 eV, as often high as low. MgO's was about 3 eV too low, and that of an oxide of Al and Ti 1.5 eV too high. So a change in the barrier for electrons between insulators was no better than predicting none.", "caveats": ["By our own rule, a cell is partly crystallised if its cations' strongest Bragg peak is over half a perfect crystal's. Glassy ones have 0.15 to 0.4 of it, and some lie between.", "The hybrid's gaps of these glasses can miss those of real films by about 2 eV either way. Silica's is 9.9 eV against a measured 8.9 (Afanas'ev and Stesmans, 2000), and MgO's barriers on GaN are 2.3 eV for holes and 0.1 for electrons, against a measured 1.2 and 2.8 (Supardan and colleagues, 2019)."], "quench_ps": 14.4, "partly_crystallised": false, "density_g_cm3": 4.371, "optical_permittivity_zz": 3.52, "gap_ev": {"r2scan": 4.471, "hse06": 5.538, "dielectric_dependent_pbe0": 6.596, "dielectric_dependent_pbe0_with_vibrations": 6.335}, "cations": {"Be": {"anions_around": 3.5, "median_bond_angstrom": 1.597}, "Y": {"anions_around": 7.077, "median_bond_angstrom": 2.337}}, "largest_force_left_ev_angstrom": 0.038, "structure_from_learned_potential": {"lattice_angstrom": [[11.061, 0.0, 0.0], [0.0, 11.061, 0.0], [0.0, 0.0, 11.061]], "sites_fractional": [["O", 0.5041, 0.9459, 0.0537], ["O", 0.706, 0.0108, 0.4872], ["O", 0.9953, 0.7591, 0.7472], ["O", 0.8106, 0.7579, 0.2635], ["O", 0.9897, 0.6291, 0.5137], ["O", 0.1684, 0.2341, 0.8729], ["O", 0.1102, 0.4907, 0.858], ["Y", 0.1923, 0.6499, 0.7689], ["Y", 0.1051, 0.2645, 0.2277], ["Y", 0.35, 0.9686, 0.5583], ["O", 0.807, 0.6452, 0.8782], ["O", 0.7318, 0.5605, 0.0806], ["O", 0.264, 0.1314, 0.4564], ["O", 0.1032, 0.4614, 0.3157], ["Be", 0.2848, 0.9065, 0.7805], ["O", 0.2113, 0.8264, 0.8749], ["Y", 0.1631, 0.7194, 0.4641], ["Be", 0.7441, 0.4381, 0.1566], ["Y", 0.3845, 0.7947, 0.9704], ["Y", 0.6828, 0.8248, 0.4248], ["O", 0.5177, 0.5908, 0.3591], ["Y", 0.893, 0.0942, 0.4362], ["Y", 0.4294, 0.1507, 0.0592], ["Be", 0.5832, 0.4906, 0.6519], ["Y", 0.1494, 0.6047, 0.1714], ["Y", 0.8956, 0.5783, 0.3498], ["Be", 0.1864, 0.09, 0.8829], ["O", 0.2864, 0.6212, 0.3294], ["O", 0.0825, 0.4071, 0.0762], ["Be", 0.8256, 0.126, 0.7074], ["Be", 0.9441, 0.7869, 0.2321], ["Be", 0.8415, 0.5553, 0.9842], ["Y", 0.3881, 0.4269, 0.312], ["O", 0.826, 0.2243, 0.5948], ["Y", 0.0044, 0.3268, 0.7897], ["Y", 0.5264, 0.7445, 0.696], ["Be", 0.5863, 0.4653, 0.0493], ["O", 0.2271, 0.8276, 0.6365], ["O", 0.1193, 0.255, 0.6309], ["O", 0.2776, 0.0531, 0.9879], ["Y", 0.9365, 0.7903, 0.9334], ["O", 0.6646, 0.3482, 0.0684], ["Be", 0.8537, 0.3583, 0.571], ["O", 0.2587, 0.8004, 0.1367], ["O", 0.4691, 0.5547, 0.5889], ["Be", 0.186, 0.0221, 0.3797], ["O", 0.5804, 0.8671, 0.2612], ["O", 0.6349, 0.1349, 0.9732], ["O", 0.0431, 0.2339, 0.4138], ["Y", 0.6663, 0.7478, 0.1054], ["Be", 0.373, 0.2265, 0.4802], ["Be", 0.9579, 0.1222, 0.9328], ["Be", 0.0269, 0.4971, 0.9726], ["O", 0.8806, 0.0053, 0.6434], ["O", 0.7186, 0.2303, 0.3454], ["O", 0.7758, 0.9087, 0.0218], ["O", 0.8965, 0.4244, 0.9523], ["Y", 0.0875, 0.4204, 0.508], ["O", 0.4287, 0.2634, 0.8999], ["O", 0.0442, 0.013, 0.9075], ["Be", 0.7923, 0.354, 0.3329], ["Be", 0.4766, 0.6402, 0.4798], ["O", 0.7107, 0.4683, 0.2943], ["O", 0.3194, 0.3622, 0.5193], ["O", 0.4795, 0.6928, 0.1154], ["O", 0.3463, 0.441, 0.7606], ["Be", 0.8561, 0.9411, 0.1373], ["Be", 0.1276, 0.1659, 0.5093], ["Y", 0.6265, 0.9649, 0.8815], ["O", 0.5636, 0.1101, 0.2121], ["O", 0.6021, 0.7553, 0.8991], ["O", 0.8805, 0.1749, 0.8291], ["O", 0.432, 0.9065, 0.7758], ["Y", 0.847, 0.6424, 0.6597], ["O", 0.0419, 0.7182, 0.2955], ["Be", 0.4155, 0.5746, 0.0918], ["O", 0.7313, 0.6291, 0.4677], ["Y", 0.0589, 0.9456, 0.693], ["O", 0.4863, 0.26, 0.3898], ["O", 0.2975, 0.2918, 0.1642], ["Y", 0.2613, 0.382, 0.9745], ["O", 0.8661, 0.3573, 0.1919], ["O", 0.2685, 0.8967, 0.3906], ["O", 0.2202, 0.566, 0.5876], ["Y", 0.6255, 0.1972, 0.554], ["O", 0.6808, 0.0773, 0.7196], ["Y", 0.3946, 0.7785, 0.2807], ["O", 0.9734, 0.8656, 0.1223], ["O", 0.0788, 0.018, 0.4973], ["Be", 0.5589, 0.9755, 0.1796], ["O", 0.9159, 0.4448, 0.6606], ["Be", 0.3385, 0.4812, 0.6097], ["O", 0.5564, 0.5018, 0.9099], ["O", 0.2919, 0.5724, 0.0307], ["O", 0.8398, 0.0286, 0.241], ["O", 0.4379, 0.1497, 0.5968], ["O", 0.7077, 0.8287, 0.6415], ["O", 0.4746, 0.4605, 0.1364], ["Be", 0.6497, 0.5564, 0.3776], ["Be", 0.9418, 0.3443, 0.065], ["Y", 0.6234, 0.3001, 0.8667], ["Be", 0.7414, 0.9675, 0.6255], ["O", 0.4796, 0.7827, 0.4964], ["Be", 0.5837, 0.202, 0.3121], ["O", 0.9855, 0.6236, 0.0332], ["O", 0.9539, 0.1965, 0.053], ["Y", 0.1499, 0.9555, 0.097], ["O", 0.6548, 0.5903, 0.7183], ["O", 0.235, 0.0398, 0.7457], ["Y", 0.3075, 0.244, 0.7178], ["Y", 0.7584, 0.1775, 0.1332], ["Be", 0.4336, 0.5277, 0.8327], ["O", 0.1424, 0.0662, 0.2521], ["O", 0.8713, 0.4, 0.4415], ["Be", 0.6621, 0.6243, 0.8602], ["O", 0.39, 0.6583, 0.816], ["O", 0.6102, 0.3576, 0.6695]]}, "structure_after_r2scan": {"lattice_angstrom": [[11.127, 0.003, -0.047], [0.003, 11.058, -0.102], [-0.047, -0.102, 11.074]], "sites_fractional": [["O", 0.5096, 0.9368, 0.0556], ["O", 0.7066, 0.0141, 0.4904], ["O", 0.9941, 0.761, 0.7436], ["O", 0.8133, 0.7788, 0.2796], ["O", 0.9843, 0.6285, 0.5073], ["O", 0.163, 0.2333, 0.8679], ["O", 0.1155, 0.4907, 0.8514], ["Y", 0.1879, 0.6584, 0.7618], ["Y", 0.1137, 0.2502, 0.2142], ["Y", 0.3393, 0.9585, 0.5716], ["O", 0.8197, 0.6553, 0.8806], ["O", 0.7737, 0.5841, 0.1009], ["O", 0.2603, 0.1266, 0.4597], ["O", 0.1709, 0.4251, 0.3116], ["Be", 0.2949, 0.9442, 0.8352], ["O", 0.212, 0.8259, 0.8818], ["Y", 0.1574, 0.7157, 0.4587], ["Be", 0.7447, 0.4544, 0.1516], ["Y", 0.3887, 0.7751, 0.9754], ["Y", 0.6753, 0.8307, 0.4346], ["O", 0.509, 0.5916, 0.369], ["Y", 0.8912, 0.097, 0.4325], ["Y", 0.4282, 0.1366, 0.0458], ["Be", 0.5818, 0.4928, 0.6589], ["Y", 0.1567, 0.5962, 0.1685], ["Y", 0.8757, 0.5894, 0.3467], ["Be", 0.1742, 0.0928, 0.876], ["O", 0.2836, 0.6275, 0.3297], ["O", 0.0879, 0.4148, 0.0775], ["Be", 0.8275, 0.1334, 0.706], ["Be", 0.946, 0.7897, 0.2347], ["Be", 0.8618, 0.5697, 0.9902], ["Y", 0.3721, 0.4325, 0.3377], ["O", 0.8254, 0.2287, 0.5891], ["Y", 0.0037, 0.334, 0.784], ["Y", 0.5227, 0.7453, 0.7055], ["Be", 0.5458, 0.4305, 0.0554], ["O", 0.2081, 0.8153, 0.6233], ["O", 0.1124, 0.2555, 0.6221], ["O", 0.2819, 0.0325, 0.9582], ["Y", 0.949, 0.7998, 0.9321], ["O", 0.6632, 0.3629, 0.066], ["Be", 0.8536, 0.3616, 0.563], ["O", 0.2658, 0.7984, 0.1383], ["O", 0.4683, 0.5547, 0.5961], ["Be", 0.191, 0.0164, 0.3774], ["O", 0.5782, 0.872, 0.2682], ["O", 0.6365, 0.1374, 0.9726], ["O", 0.0424, 0.2286, 0.4016], ["Y", 0.6706, 0.7543, 0.1113], ["Be", 0.3746, 0.215, 0.4805], ["Be", 0.9602, 0.1314, 0.9317], ["Be", 0.0374, 0.5014, 0.9667], ["O", 0.8793, 0.0086, 0.6462], ["O", 0.7145, 0.238, 0.3402], ["O", 0.7823, 0.9107, 0.0214], ["O", 0.9052, 0.4347, 0.9523], ["Y", 0.0907, 0.4112, 0.4947], ["O", 0.4255, 0.2435, 0.8845], ["O", 0.0436, 0.0176, 0.9068], ["Be", 0.7895, 0.3601, 0.3273], ["Be", 0.473, 0.6424, 0.4903], ["O", 0.7035, 0.4753, 0.2937], ["O", 0.3231, 0.3534, 0.5271], ["O", 0.4895, 0.68, 0.1244], ["O", 0.3391, 0.4344, 0.7576], ["Be", 0.8626, 0.949, 0.1362], ["Be", 0.1238, 0.1617, 0.5016], ["Y", 0.6321, 0.9655, 0.8808], ["O", 0.5628, 0.114, 0.2059], ["O", 0.6053, 0.7536, 0.9058], ["O", 0.8842, 0.1825, 0.8275], ["O", 0.4324, 0.908, 0.7922], ["Y", 0.851, 0.64, 0.6584], ["O", 0.0355, 0.7005, 0.2856], ["Be", 0.4161, 0.5655, 0.1017], ["O", 0.7223, 0.6334, 0.4729], ["Y", 0.0587, 0.9431, 0.685], ["O", 0.4821, 0.2535, 0.3914], ["O", 0.2883, 0.2524, 0.1222], ["Y", 0.2663, 0.377, 0.9688], ["O", 0.8634, 0.3682, 0.1897], ["O", 0.2685, 0.8928, 0.3941], ["O", 0.2184, 0.5586, 0.5812], ["Y", 0.6222, 0.1968, 0.5524], ["O", 0.6827, 0.0883, 0.7218], ["Y", 0.396, 0.7785, 0.2856], ["O", 0.9785, 0.8698, 0.1283], ["O", 0.0734, 0.0154, 0.4906], ["Be", 0.5576, 0.9774, 0.1825], ["O", 0.9092, 0.4486, 0.6577], ["Be", 0.3349, 0.476, 0.6151], ["O", 0.5133, 0.4729, 0.9262], ["O", 0.2981, 0.5736, 0.0307], ["O", 0.8454, 0.0433, 0.2348], ["O", 0.4383, 0.1396, 0.5956], ["O", 0.6974, 0.8405, 0.6567], ["O", 0.4509, 0.443, 0.1531], ["Be", 0.6397, 0.5573, 0.3822], ["Be", 0.9451, 0.3549, 0.066], ["Y", 0.615, 0.2974, 0.8608], ["Be", 0.7399, 0.9754, 0.6316], ["O", 0.4758, 0.7844, 0.508], ["Be", 0.5797, 0.206, 0.3084], ["O", 0.0067, 0.6332, 0.0204], ["O", 0.9568, 0.2059, 0.0527], ["Y", 0.1577, 0.9477, 0.089], ["O", 0.6551, 0.5901, 0.7317], ["O", 0.2307, 0.038, 0.7402], ["Y", 0.303, 0.2392, 0.7102], ["Y", 0.7579, 0.1875, 0.1317], ["Be", 0.4197, 0.5211, 0.8344], ["O", 0.1569, 0.0557, 0.2459], ["O", 0.8759, 0.4041, 0.4333], ["Be", 0.6856, 0.6511, 0.8553], ["O", 0.3862, 0.6537, 0.813], ["O", 0.6081, 0.3594, 0.6694]]}, "run_times": ["r²SCAN and HSE06 on the channel's crystal in our DFT code (8 atoms): 8 s on 16 vCPUs (Intel Xeon).", "melt, quench and vibrations of the glass with PET-MAD, 6 runs (117 atoms): 1,626 to 2,444 s each on 4 vCPUs (AMD EPYC).", "r²SCAN relaxation of the glass in our DFT code, 6 runs (117 atoms): 111 to 686 s each on 16 vCPUs (AMD EPYC, Intel Xeon).", "levels of the glass in our DFT code, once with HSE06 and twice with dielectric-dependent PBE0, 6 runs (117 atoms): 167 to 436 s each on 16 vCPUs (AMD EPYC, Intel Xeon).", "melt and quench of the insulator on the channel with PET-MAD, 10 runs (288 atoms): 815 to 1,579 s each on 16 vCPUs (AMD EPYC, Intel Xeon).", "r²SCAN relaxation of the stack in our DFT code, 10 runs (384 atoms): 154 to 683 s each on 16 vCPUs (AMD EPYC, Intel Xeon)."]}